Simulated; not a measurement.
{"formula": "Ca2Ru12P7", "space_group": "P-6", "property": "Bader charges", "method": {"name": "r²SCAN, with Bader's analysis of the density", "program": "our DFT code", "known_error": "In our tests on over 100 crystals, our DFT code's and VASP's mean charges of an element differed by 0.01 e in the median, and by about 0.3 e at most, in perchlorates, where our DFT code's match a calculation with all the electrons."}, "notes": ["Sites are numbered by element in the order of the structure's list, and are given only where an element's atoms differ by 0.05 e or more.", "A Bader charge is not an oxidation state: in a salt it's usually smaller, and in an alloy it also counts how the atoms share the space.", "Our own script averages the atoms' charges, and gives any maximum of the density on a bond between two like atoms of a non-metal or metalloid to those atoms.", "Electrons between the atoms, as in an electride, count as an atom's unless the density has a maximum there."], "structure": {"cell": {"a": 9.364, "c": 3.932}, "sites": [["Ca", "1a", 0, 0, 0], ["Ca", "1d", "1/3", "2/3", 0.5], ["Ru", "3j", 0.0885, 0.3967, 0], ["Ru", "3j", 0.3963, 0.2248, 0], ["Ru", "3k", 0.0592, 0.7729, 0.5], ["Ru", "3k", 0.5467, 0.1291, 0.5], ["P", "1e", "2/3", "1/3", 0], ["P", "3j", 0.0903, 0.6439, 0], ["P", "3k", 0.2692, 0.0496, 0.5]], "relaxed_in": "r²SCAN", "starting_structure": "a calculated one from the Alexandria database"}, "values": {"mean_charges_e": {"Ca": 1.38, "Ru": -0.04, "P": -0.33}, "charges_of_unlike_sites_e": {"Ru1": -0.09, "Ru2": -0.07, "Ru3": -0.14, "Ru4": 0.14, "P1": -0.06, "P2": -0.34, "P3": -0.4}, "mean_basin_volumes_Å3": {"Ca": 11.9, "Ru": 15.0, "P": 13.6}}, "ground_state": {"method": "r²SCAN", "program": "our DFT code", "energy_above_hull_meV_per_atom": 0, "magnetic_order": "none"}, "run_times": {"this_property": ["Our DFT code, r²SCAN single point with Bader charges (21 atoms, 351 k-points): 28 s on 16 vCPUs (AMD EPYC)."]}}